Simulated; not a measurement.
{"formula": "C6H6LaNO8S", "space_group": "P-1", "property": "relaxed structure and formation energy", "method": {"name": "r²SCAN+rVV10", "program": "dft", "known_error": "On molecular and organic crystals with hydrogen in our tests, none with a Hubbard U, it put 14 formation energies 0.1 eV per atom below their measured enthalpies, and made volumes 5% too small, on average. Its competing phases and elements may have used any of our builds. Put on one zero, their energies agreed within 0.13 meV per atom in nine of ten, but about one magnetic run in fifty ended in another state."}, "notes": ["The hull is built from a list of measured and predicted phases of these elements, in the same method. Most of those were relaxed by a learned potential and then loosely by DFT, which in a few left the potential's cell as it was.", "The formation energy leaves out zero-point energy, which matters with so much hydrogen.", "An organic compound can lie far above the hull and still keep, since its bonds change only over high barriers.", "The groups are judged by their atoms' distances, and leave out bonds to metals.", "A label such as H1 counts that element's sites, in the structure's order.", "Our list of phases has no other structure of this formula, so none was compared.", "The gap in r²SCAN+rVV10 is typically 20 to 30% too narrow, by our tests."], "structure": {"cell": {"a": 6.614, "b": 7.316, "c": 10.339, "alpha": 77.37, "beta": 86.44, "gamma": 92}, "sites": [["N", "2i", 0.1981, 0.1272, 0.3551], ["H", "2i", 0.1404, 0.4641, 0.7765], ["H", "2i", 0.1849, 0.8475, 0.3489], ["H", "2i", 0.219, 0.4043, 0.3655], ["H", "2i", 0.3079, 0.611, 0.8008], ["H", "2i", 0.2909, 0.3229, 0.6104], ["H", "2i", 0.2717, 0.7444, 0.5875], ["La", "2i", 0.3281, 0.2336, 0.0147], ["C", "2i", 0.2141, 0.9438, 0.4125], ["C", "2i", 0.2326, 0.2631, 0.4229], ["C", "2i", 0.2707, 0.2148, 0.5549], ["C", "2i", 0.2595, 0.8919, 0.5435], ["C", "2i", 0.2834, 0.0269, 0.6181], ["C", "2i", 0.323, 0.9795, 0.7623], ["O", "2i", 0.0422, 0.7364, 0.0074], ["O", "2i", 0.1083, 0.6357, 0.2393], ["O", "2i", 0.1408, 0.174, 0.2343], ["O", "2i", 0.2818, 0.4802, 0.7963], ["O", "2i", 0.2622, 0.0923, 0.8289], ["O", "2i", 0.3331, 0.8731, 0.0931], ["O", "2i", 0.3384, 0.5601, 0.0672], ["O", "2i", 0.4189, 0.8339, 0.805], ["S", "2i", 0.1981, 0.701, 0.1037]], "relaxed_in": "r²SCAN+rVV10", "before_relaxation": {"source": "a measured one from the Crystallography Open Database", "space_group": "P-1", "cell": {"a": 6.677, "b": 7.339, "c": 10.433, "alpha": 77.32, "beta": 87.66, "gamma": 89.53}, "sites": [["N", "2i", 0.1939, 0.1385, 0.3541], ["H", "2i", 0.131, 0.468, 0.796], ["H", "2i", 0.2028, 0.8658, 0.362], ["H", "2i", 0.2085, 0.3987, 0.3802], ["H", "2i", 0.263, 0.582, 0.807], ["H", "2i", 0.2717, 0.316, 0.6001], ["H", "2i", 0.286, 0.78, 0.5788], ["La", "2i", 0.3257, 0.2385, 0.0161], ["C", "2i", 0.218, 0.9565, 0.4107], ["C", "2i", 0.2188, 0.2734, 0.4218], ["C", "2i", 0.2593, 0.2234, 0.5527], ["C", "2i", 0.2651, 0.9052, 0.5407], ["C", "2i", 0.282, 0.0389, 0.6157], ["C", "2i", 0.3285, 0.9923, 0.7577], ["O", "2i", 0.0432, 0.7427, 0.0087], ["O", "2i", 0.1284, 0.6537, 0.2363], ["O", "2i", 0.1385, 0.1869, 0.2303], ["O", "2i", 0.2524, 0.4928, 0.8047], ["O", "2i", 0.2741, 0.1091, 0.8226], ["O", "2i", 0.333, 0.8816, 0.0841], ["O", "2i", 0.3459, 0.5673, 0.0669], ["O", "2i", 0.4246, 0.8421, 0.8024], ["S", "2i", 0.2058, 0.7114, 0.101]]}}, "values": {"formation_energy_eV_per_atom": -1.036, "energy_above_hull_meV_per_atom": 206, "cohesive_energy_eV_per_atom": 5.17, "band_gap_eV": 3.24, "gap_is_direct": true, "least_direct_gap_eV": 3.24, "density_g_per_cm3": 2.67, "volume_Å3_per_atom": 10.58, "magnetic_order": "none", "covalent_groups_of_non_metals_per_formula_unit": {"C6H4NO3": 1, "H2O": 1, "SO4": 1}, "dimensions_of_bonding": 3, "is_polar": false, "nearest_neighbours_Å": {"H–O": 0.98, "H–C": 1.08, "C–O": 1.25, "N–O": 1.3, "C–C": 1.37, "O–S": 1.46, "La–O": 2.43}, "neighbours": {"N": "1 O at 1.30 Å and 2 C at 1.35 and 1.36 Å", "H1 and H4": "1 O at 0.98 Å, facing 1 O at 1.78 to 1.81 Å (O–H···O 163 to 166°)", "H2, H3, H5 and H6": "1 C at 1.08 Å", "La": "9 O at 2.43 to 2.66 Å", "C1 and C2": "1 H at 1.08 Å, 1 N at 1.35 to 1.36 Å and 1 C at 1.37 to 1.38 Å (N–C–C 120°)", "C3 and C4": "1 H at 1.08 Å and 2 C at 1.37 to 1.40 Å (C–C–C 120°)", "C5": "3 C (1 at 1.39, 1 at 1.40 and 1 at 1.50 Å)", "C6": "2 O at 1.25 and 1.27 Å (126° apart) and 1 C at 1.50 Å", "O1": "1 S at 1.47 Å and 1 La at 2.49 Å", "O2": "1 S at 1.46 Å", "O3": "1 N at 1.30 Å and 1 La at 2.46 Å", "O4": "2 H at 0.98 Å (108° apart) and 1 La at 2.61 Å", "O5 and O8": "1 C at 1.25 to 1.27 Å and 1 La at 2.43 to 2.56 Å", "O6 and O7": "1 S at 1.50 Å and 2 La at 2.56 to 2.66 Å", "S": "4 O (1 at 1.46, 1 at 1.47 and 2 at 1.50 Å)"}, "lowest_mixture_of_other_formulas": [{"formula": "NH4HCO3", "space_group": "Pccn", "share_of_atoms": 0.435, "formation_energy_eV_per_atom": -0.965, "structure_is_from": "the Materials Project"}, {"formula": "La2(CO3)3", "space_group": "I2_13", "share_of_atoms": 0.304, "formation_energy_eV_per_atom": -2.474, "structure_is_from": "our own calculations"}, {"formula": "C", "share_of_atoms": 0.152}, {"formula": "H2O", "space_group": "R-3", "share_of_atoms": 0.065, "formation_energy_eV_per_atom": -1.067, "structure_is_from": "the Materials Project"}, {"formula": "S", "share_of_atoms": 0.043}], "energy_above_that_mixture_meV_per_atom": 206}, "measured": ["Measured at an unlisted temperature: a = 6.677 Å, b = 7.339 Å, c = 10.433 Å, α = 77.32°, β = 87.66° and γ = 89.53° (Inorganic Chemistry, 2005; COD 4308565). The relaxed volume is 2.4% smaller. In the measured cell, the relaxed fractional coordinates put every atom but H within 0.24 Å of its measured place, and every H within 0.37 Å. A measured place of H is often rough, above all where it was found with X-rays, which hardly see H and put it too near the atom that it is bonded to."], "notes_on_the_results": {"notes": ["DFT reaches this structure both by itself and after a learned potential has taken the relaxation's first steps. No distortion of lower symmetry was looked for, except any that an order of spins or orbitals brings, so the crystal may be unstable against one.", "Through its 9 O, La shares edges with 2 La and 1 S, and corners with 3 S. Through its 4 O, S shares an edge with 1 La, and corners with 3 La. That count leaves out N and C.", "The formation energy is relative to N₂ molecules, H₂ molecules, double hcp La, graphite, O₂ molecules and orthorhombic S₈.", "No moments survive from a start with parallel spins.", "The band gap is direct, at the zone-boundary point k = (0.5, 0, 0). Here k is in the reciprocal axes of the conventional cell."]}, "run_times": {"relaxation_and_ground_state": ["The learned potential PET-MAD, first guess at the structure, which DFT may not use (46 atoms): 26 s on 4 vCPUs (AMD EPYC).", "r²SCAN+rVV10 single point, 3 runs (46 atoms): from 15 s to 19 s (both of those: 18 k-points, spin-polarised) on 16 vCPUs (AMD EPYC), summing to 51 s.", "r²SCAN+rVV10 relaxation, 2 runs (46 atoms, 9 steps): 17 s (12 k-points) and 23 s (18 k-points) on 16 vCPUs (AMD EPYC).", "r²SCAN+rVV10 single point with band energies, 2 runs (46 atoms, 24 k-points): 14 s (bands at 46 k-points) and 28 s (bands at 109 k-points) on 16 vCPUs (AMD EPYC).", "Together these used 37 vCPU-minutes."]}}